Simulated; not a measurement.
{"formula": "Cu2GeSe3", "space_group": "Cc", "property": "spin–orbit splittings at the band edges", "method": {"name": "r²SCAN with spin–orbit coupling", "program": "dft", "known_error": "In our tests on 11 semiconductors with no atom heavier than tellurium, r²SCAN's split-off energies were typically 5% under the measured ones (in Carrier and Wei, arXiv:cond-mat/0403409), while its gaps are usually too narrow, and its spin splittings have had only one test against measurement (Sakano et al., arXiv:1205.3005)."}, "notes": ["The bands, and so the gap, were made self-consistent with spin–orbit coupling, with no atom moved.", "The remaining notes are on the crystal's structure and ground state.", "r²SCAN puts Cu's and Ag's filled d levels too high, so such a compound's gap is typically 0.6 to 1.1 eV too narrow, and can close."], "structure": {"cell": {"a": 6.785, "b": 11.821, "c": 6.826, "beta": 109.16}, "sites": [["Cu", "4a", 0, 0.0842, 0], ["Cu", "4a", 0.0121, 0.2522, 0.503], ["Ge", "4a", 0.023, 0.4129, 0.0198], ["Se", "4a", 0.3799, 0.0847, 0.1315], ["Se", "4a", 0.3855, 0.2498, 0.6325], ["Se", "4a", 0.3933, 0.415, 0.1281]], "relaxed_in": "r²SCAN", "starting_structure": "a measured one from the Crystallography Open Database"}, "values": {"r²SCAN_gap_without_the_coupling_eV": 0.07, "r²SCAN_gap_with_the_coupling_eV": 0.0}, "measured": ["Measured: band gap 0.81 eV (300 K, optical absorption edge)."], "ground_state": {"method": "r²SCAN", "program": "dft", "energy_above_hull_meV_per_atom": 12, "magnetic_order": "none"}, "notes_on_the_results": {"notes": ["With the coupling any gap is under 0.05 eV in this functional, so there are no band edges to tell of.", "HSE06 with the coupling keeps a gap, of 0.40 eV."]}, "run_times": {"this_property": ["r²SCAN+SOC single point with band energies (12 atoms, 5×5×5 k-mesh, with a search for the band edges): 16 min on 16 vCPUs (Intel Xeon)."]}}